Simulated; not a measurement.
{"formula": "RhBiSb", "space_group": "P2_1/c", "property": "plasma frequency and Fermi velocity", "method": {"name": "r²SCAN", "program": "The DFT code and BoltzTraP2 26.3.1", "known_error": "In our tests on 28 metals, its plasma frequencies missed the measured ones by 13% in the median and were mostly too high, most of all in the magnets Fe and FeSn, at 1.7 and 2.6 times the measured."}, "notes": ["BoltzTraP2 interpolated the bands from 4037 irreducible k-points. The sums over the Fermi surface are at 300 K, without spin–orbit coupling. The plasma frequency is Drude's, unscreened. All electrons are taken to have one mean free path λ, which isn't calculated. Correlations that make electrons heavier are left out."], "values": {"plasma_frequency_eV": 2.34, "rms_fermi_velocity_1e5_m_per_s": 4.11, "resistivity_times_mean_free_path_1e-16_ohm_m2": 40.0, "lowest_plasma_frequency_eV": 2.18, "highest_plasma_frequency_eV": 2.45, "resistivity_times_mean_free_path_along_best_axis_1e-16_ohm_m2": 37.2, "resistivity_times_mean_free_path_along_worst_axis_1e-16_ohm_m2": 42.6}, "structure": {"cell": {"a": 6.564, "b": 5.801, "c": 7.582, "beta": 96.7}, "sites": [["Rh", "4e", 0.2145, 0, 0.1172], ["Bi", "4e", 0.4336, 0.7316, 0.8986], ["Sb", "4e", 0.0646, 0.1874, 0.3903]], "relaxed_in": "r²SCAN", "starting_structure": "a calculated one from the Alexandria database"}, "ground_state": {"method": "r²SCAN", "program": "dft", "energy_above_hull_meV_per_atom": 60, "magnetic_order": "none"}, "notes_on_the_results": {"notes": ["The plasma frequency is 2.45 eV at 19° from [10−1], 2.38 along b and 2.18 at 10° from [101], with a root mean square of 2.34. On their own k-mesh, these sums have 0.30 states per eV and atom at the Fermi level.", "The resistivity times λ is 37.2 × 10⁻¹⁶ Ω m² at 19° from [10−1], 40.4 at 11° from [101] and 42.6 along b, with a harmonic mean of 40.0.", "The remaining notes are on the crystal's structure and ground state.", "The crystal lies 60 meV per atom above another structure of this formula, one built by analogy with a form of RhSbAs, in space group P2_1/c too but with its atoms arranged differently."]}, "run_times": {"this_property": ["r²SCAN single point with band energies, 13 runs (12 atoms, 160 k-points): from 13 s (bands at 77 k-points) to 72 s (bands at 1,009 k-points) on 16 vCPUs, summing to 8.9 min.", "BoltzTraP2, band interpolation and Boltzmann transport, 4 runs (12 atoms): from 2 s (5 bands, 77 irreducible k-points) to 8 s (7 bands, 1,454 irreducible k-points) on 4 vCPUs (AMD EPYC), summing to 16 s.", "BoltzTraP2, band interpolation and Boltzmann transport (12 atoms, 7 bands, 4,037 irreducible k-points): 36 s on 32 vCPUs (AMD EPYC).", "Together these used 2.7 vCPU-hours."]}}